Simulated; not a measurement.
{"formula": "Sr7Os4O19", "space_group": "C2/m", "property": "Mössbauer parameters", "of": {"nucleus": "189Os"}, "method": {"name": "r²SCAN", "program": "dft", "known_error": "These runs use the DFT code's usual PAW data, as the ground state did."}, "notes": ["The parameters are for atoms at rest. Velocities are for the γ ray of 36.2 keV. The coupling is eQVzz, for the ground level's tabulated quadrupole moment Q of +860 mb (Stone, IAEA, INDC(NDS)-0833, 2021). A site's number counts its element's sites in the structure's order.", "The hyperfine field rests on the calculated magnetic order, leaves out its orbital and dipolar parts, which can be as large, and isn't given as a value. It has hardly been tested at this nucleus, and may be several times off.", "The isomer shift is against a source of ¹⁸⁹Ir, from the density at the nucleus by a straight line that is fitted to the measured shifts of 5 sites. So few sites, none of them in an alloy, make the known error itself unsure, and three of them are complex ions, which we calculated in salts of our own choice. We haven't compared this nucleus's calculated couplings with measured ones.", "Spin–orbit coupling is left out, which can move the gradients at and beside Os. In our tests it moved some heavy elements' by next to nothing, and Bi's in Bi₂Se₃ by over half.", "The gradients are those of the magnetic state, whose order, uneven filling of the orbitals or slight distortion can give a site a gradient or an asymmetry that the structure's symmetry forbids.", "The gradient at Os depends on how its open d shell is filled, which spin–orbit coupling, left out here, can change. In our tests on four salts of Fe with nearly degenerate d orbitals, the splittings were mostly 1.6 to 3 times too large.", "The remaining notes are on the crystal's structure and ground state.", "Without a U, r²SCAN can turn an insulating oxide or halide with moments into a metal.", "The magnetic orders were compared without spin–orbit coupling, which is strong on Os, and can change which is lowest.", "r²SCAN can give a metal moments that are too large, or that the real one lacks, and can choose the wrong order."], "values": {"sites": {"Os1": {"isomer_shift_mm_per_s": -1.34, "quadrupole_coupling_mm_per_s": 3.54, "Vzz_1e21_V_per_m2": 4.97, "asymmetry": 0.63, "Vzz_axis": "at 74° to its shortest bond (to O)", "contact_hyperfine_field_T": null}, "Os2": {"isomer_shift_mm_per_s": -0.59, "quadrupole_coupling_mm_per_s": 2.41, "Vzz_1e21_V_per_m2": 3.38, "asymmetry": 0.52, "Vzz_axis": "at 47° to its shortest bond (to O)", "contact_hyperfine_field_T": null}}, "mean_isomer_shift_mm_per_s": -0.96}, "structure": {"cell": {"a": 13.645, "b": 5.569, "c": 10.387, "beta": 98.66}, "sites": [["Sr", "2a", 0, 0, 0], ["Sr", "4i", 0.0832, 0, 0.6674], ["Sr", "4i", 0.2934, 0, 0.9113], ["Sr", "4i", 0.3606, 0, 0.5448], ["Os", "4i", 0.1695, 0, 0.2822], ["Os", "4i", 0.4654, 0, 0.1771], ["O", "2b", 0, 0.5, 0], ["O", "4i", 0.103, 0, 0.4316], ["O", "4i", 0.1981, 0, 0.1175], ["O", "4i", 0.4535, 0, 0.3552], ["O", "8j", 0.0709, 0.2541, 0.2158], ["O", "8j", 0.1263, 0.2542, 0.8753], ["O", "8j", 0.2428, 0.2614, 0.6518]], "relaxed_in": "r²SCAN", "starting_structure": "a calculated one from the Materials Cloud three-dimensional crystals database, as copied in the data set Massive Atomic Diversity"}, "ground_state": {"method": "r²SCAN", "program": "dft", "energy_above_hull_meV_per_atom": 0, "magnetic_order": "antiferromagnetic"}, "notes_on_the_results": {"notes": ["At Os1 the calculation gives a contact hyperfine field of size 50.8 T.", "At Os2 the calculation gives a contact hyperfine field of size 77.5 T.", "By Löwdin's projections in the DFT code, Os1's d orbitals hold 5.58 electrons, and dxy + dx²−y² − (dxz + dyz)/2 − dz² is −0.06, with z along the axis of Vzz; Os2's d orbitals hold 5.70 electrons, and dxy + dx²−y² − (dxz + dyz)/2 − dz² is +0.03, with z along the axis of Vzz. These counts move charge from anions to cations, so they compare only between sites with like neighbours, and to about 0.03 electron. A positive imbalance makes Vzz more positive, but uneven p orbitals, which aren't counted, often outweigh it.", "The remaining notes are on the crystal's structure and ground state.", "Against the structure on which the magnetic orders were first compared, the lowest one's relaxation shifts atoms by up to 0.05 Å."]}, "run_times": {"this_property": ["r²SCAN single point with electric field gradients (60 atoms, 140 k-points, spin-polarised): 6.0 min on 16 vCPUs (Intel Xeon).", "r²SCAN single point with electric field gradients on a coarser k-mesh as a check (60 atoms, 72 k-points, spin-polarised): 7.5 min on 16 vCPUs (Intel Xeon).", "r²SCAN single point (60 atoms, 120 k-points, spin-polarised): 6.0 min on 16 vCPUs (AMD EPYC).", "Together these used 5.2 vCPU-hours."]}}